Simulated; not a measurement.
{"formula": "BaNiCuGe", "space_group": "R3m", "property": "electric field gradients and quadrupole couplings", "method": {"name": "r²SCAN", "program": "our DFT code", "known_error": "In our tests on 74 crystals, 83 quadrupole couplings of various elements lay typically 10% from the measured ones, and within 25% four times in five, though small ones can be far off."}, "notes": ["The gradients are for atoms at rest. Vzz is the tensor's principal value of largest size. A coupling is the size of eQVzz/h, for the isotope's tabulated quadrupole moment Q (Stone, IAEA, INDC(NDS)-0833, 2021).", "The gradient at Ni is less sure than the known error says. In our repeats of gradients over 0.3 × 10²¹ V/m² that passed our other checks, our DFT code's and VASP's sizes differed by over a quarter at 17 of 48 sites of Ni and 12 of 44 of Ir, against 4% of all others."], "caution": "Some of these results are doubtful; see the notes after them.", "values": {"sites": {"Ba": {"Vzz_1e21_V_per_m2": -19.1, "asymmetry": 0.0, "isotope": "137Ba", "quadrupole_coupling_size_MHz": 109, "highest_NQR_line_MHz": 54.5}, "Ni": {"Vzz_1e21_V_per_m2": 2.81, "asymmetry": 0.0, "isotope": "61Ni", "quadrupole_coupling_size_MHz": 11.0, "highest_NQR_line_MHz": 5.5}, "Cu": {"Vzz_1e21_V_per_m2": 7.14, "asymmetry": 0.0, "Vzz_axis": "along c", "isotope": "63Cu", "quadrupole_coupling_size_MHz": 38.0, "highest_NQR_line_MHz": 19.0}, "Ge": {"Vzz_1e21_V_per_m2": 0.82, "asymmetry": 0.0, "isotope": "73Ge", "quadrupole_coupling_size_MHz": 3.88, "highest_NQR_line_MHz": 0.647}}}, "structure": {"cell": {"a": 4.147, "c": 17.233}, "sites": [["Ba", "3a", 0, 0, 0], ["Ni", "3a", 0, 0, 0.4954], ["Cu", "3a", 0, 0, 0.8106], ["Ge", "3a", 0, 0, 0.1928]], "relaxed_in": "r²SCAN", "starting_structure": "a calculated one from the Alexandria database"}, "ground_state": {"method": "r²SCAN", "program": "our DFT code", "energy_above_hull_meV_per_atom": 110, "magnetic_order": "none"}, "notes_on_the_results": {"notes": ["By Löwdin's projections, Cu's d orbitals hold 9.72 electrons, and dxy + dx²−y² − (dxz + dyz)/2 − dz² is −0.06, with z along the axis of Vzz. These counts move charge from anions to cations, so they compare only between sites with like neighbours, and to about 0.03 electron. A positive imbalance makes Vzz more positive, but uneven p orbitals, which aren't counted, often outweigh it.", "At Ba, Ni and Ge, a coarser mesh of k-points may change the gradient by up to a quarter, or by 0.04 × 10²¹ V/m² where it is small."]}, "run_times": {"this_property": ["Our DFT code, r²SCAN single point with electric field gradients, 2 runs (4 atoms): 24 s (5,324 k-points) and 42 s (12,544 k-points) on 16 vCPUs (Intel Xeon).", "Our DFT code, r²SCAN single point (4 atoms, 2,560 k-points): 51 s on 4 vCPUs (Intel Xeon).", "Together these used 21 vCPU-minutes."]}}